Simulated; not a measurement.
{"formula": "Dy3CuSnSe7", "space_group": "P6_3", "property": "elastic stiffness", "method": {"name": "r²SCAN, from the stresses under strains of about 1% with the atoms relaxed, at 0 K", "program": "our DFT code", "known_error": "In our tests of r²SCAN on semiconductors and insulators without moments, the bulk modulus was typically 6% from the measured one (167 crystals), and the shear modulus 4%, mostly too high (57)."}, "notes": ["The constants are the independent ones, in Voigt's notation, with x along a and y in the plane of a and b.", "The first three moduli are a polycrystal's, as Hill's means of Reuss's and Voigt's bounds, and they give the sound speeds and the Debye temperature. The hydrostatic bulk modulus is a single crystal's, in the limit of zero pressure. The minimum conductivity is Cahill's estimate of what vibrations alone would carry in the same solid fully disordered, at high temperature, and isn't the crystal's.", "An elastically stable crystal can still have unstable vibrations.", "With 4f held in the core, any softening from those electrons' order or their response to a strain is left out. In our tests on 19 such crystals of trivalent lanthanides, eight of them elements, the bulk modulus was typically 4% from the measured one.", "The values leave out spin–orbit coupling.", "The remaining notes are on the crystal's structure and ground state.", "Dy is calculated as trivalent, with its 4f electrons held in the core, so their moment and levels are left out. Its PAW file is pslibrary's, regenerated with an added f projector that was set by agreement with VASP.", "r²SCAN puts Cu's and Ag's filled d levels too high, so such a compound's gap is typically 0.6 to 1.1 eV too narrow, and can close.", "The ground state's values with spin–orbit coupling are our DFT code's without it, plus the changes that VASP finds in r²SCAN, since our DFT code can't add it with our PAW files that hold 4f electrons in the core."], "structure": {"cell": {"a": 10.17, "c": 6.505}, "sites": [["Dy", "6c", 0.1554, 0.3584, 0], ["Cu", "2a", 0, 0, 0.394], ["Sn", "2b", "1/3", "2/3", 0.5712], ["Se", "2b", "1/3", "2/3", 0.1829], ["Se", "6c", 0.0795, 0.5576, 0.7521], ["Se", "6c", 0.119, 0.2637, 0.4214]], "relaxed_in": "r²SCAN", "starting_structure": "a calculated one from the Materials Project"}, "values": {"bulk_modulus_GPa": 55.5, "shear_modulus_GPa": 25.2, "young_modulus_GPa": 65.6, "poisson_ratio": 0.3, "elastically_stable": true, "elastic_constants_GPa": {"C11": 98.9, "C12": 40.3, "C13": 40.7, "C33": 67.2, "C44": 25.6}, "density_g_per_cm3": 6.97, "hydrostatic_bulk_modulus_GPa": 54.6, "bulk_modulus_bounds_GPa": [54.6, 56.5], "shear_modulus_bounds_GPa": [24.7, 25.7], "universal_anisotropy_index": 0.23, "bulk_over_shear_modulus": 2.21, "young_moduli_along_x_y_z_GPa": [71.0, 71.0, 43.4], "linear_compressibilities_along_x_y_z_per_TPa": [4.39, 4.39, 9.57], "longitudinal_sound_speed_km_per_s": 3.58, "transverse_sound_speed_km_per_s": 1.9, "mean_sound_speed_km_per_s": 2.12, "debye_temperature_K": 218, "minimum_lattice_thermal_conductivity_W_per_m_K": 0.49}, "measured": ["Measured: density 7.1505 g/cm³ (hexagonal, calculated from lattice parameters)."], "ground_state": {"method": "r²SCAN", "program": "our DFT code", "energy_above_hull_meV_per_atom": 30, "magnetic_order_without_4f_moments": "none"}, "run_times": {"this_property": ["Our DFT code, r²SCAN relaxation in a fixed cell for the elastic constants, 5 runs (24 atoms, 45 k-points): from 20 s (3 steps) to 4.4 min (5 steps) on 16 vCPUs, summing to 8.4 min."]}}